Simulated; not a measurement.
{"material": "amorphous SiO₂/largely crystalline HfO₂ with an oxide layer of Ta, at 10.9×10¹⁴ cations/cm²", "family": "thinner and thicker dipole layers between amorphous silica and largely crystalline hafnia", "design": {"dopant": "Ta", "codopant": null, "share": 50, "cations": 12}, "added_cations_1e14_per_cm2": {"Ta": 10.88}, "method": "Learned potentials made this structure. NEP89 quenched the two films, and PET-MAD relaxed them, and then, with every mass set to 25 u, melted the middle of the stack at 5000 K, held it at 3200 K for 4.5 ps, cooled it to 1400 K in 9 ps and then to 100 K, and relaxed it. r²SCAN at 500 eV (PAW, Γ point, dipole correction) then relaxed it for up to 12 steps, towards 0.12 eV/Å. Atoms tagged 0 stayed where the potentials put them, and those tagged 2 moved as one body. The undoped stacks' and crystalline oxides' values were calculated beforehand in the DFT code, with the same PAW files. A threshold shift is the vacuum step of a blank, which is the same stack with a layer of HfO₂, less this stack's. The blank's layer has as many cations as this one. What HSE06 adds to the blank is taken from a blank with eight. No cell was tested for whether bonds still join the silica to the hafnia.", "check_against_measurements": "At this dose the method failed its check. With La, Al and Y, mean shifts from the blank were 0.37 V off, where predicting no shift gives 0.29, though the three came out in the measured order. From the stack with no layer, which wasn't the check's zero, they were 0.20 V off. The measured values were interpolated or scaled from other doses, and the other elements and quantities are unchecked at this one. Measured with Ta alone, in other stacks: about +0.1 V from a cap of unknown dose (Sato et al., VLSI Symposium 2008).", "limits": "There is no silicon channel, gate metal or fixed charge, and the layer was put at the interface by hand. The potentials have no explicit long-range electrostatics. PET-MAD's energies favour large dipoles more than r²SCAN's do, so it probably exaggerates differences between layers. The slab's free faces can set its gap. The melt's height is fixed by an assumed volume for each oxide, which the added thickness mostly repeats.", "note": "This is one small glass. Its step scatters from glass to glass by 0.6 to 1.2 V, depending on the layer, so only the mean of many is a prediction. A state's shares are as the DFT code divides it among the atoms, and another division would give other shares.", "zero_of_the_shifts": "The blank only adds HfO₂ to HfO₂, which should shift nothing, yet its vacuum step lies 0.41 ± 0.05 V from that of the stack with no layer, for an unknown cause. So the zero of these shifts is unsure by about that much, and those from the blank were mostly more negative than the measured ones. This layer's mean shift is negative from the blank and positive from the stack with no layer, so the calculation doesn't show which way it moves a threshold.", "threshold_shift_of_all_cells_V": {"mean": -0.365, "standard_error": 0.061, "cells": 128, "mean_from_the_stack_with_no_layer": 0.045}, "r2SCAN": {"vacuum_step_hafnia_less_silica_eV": -1.48, "slab_gap_eV": 3.746, "highest_filled_state_shares": {"O": 0.95, "Si": 0.0, "Hf": 0.04, "Ta": 0.0}, "lowest_empty_state_shares": {"O": 0.34, "Si": 0.0, "Hf": 0.03, "Ta": 0.63}, "threshold_shift_V": 0.368, "largest_force_left_eV_per_angstrom": 0.115, "dopants": {"Ta": {"effective_coordination_number": 5.02, "oxygen_bond_angstrom": 1.933, "share_of_its_oxygens_on_Si": 0.29, "share_of_its_oxygens_on_Hf": 0.29}}, "Si_O_Si_bridges": 42, "oxygens_on_one_Si": 12, "O_O_bonds": 0}, "structure_from_the_learned_potentials": {"cell_angstrom": [10.5, 10.5, 31.0], "elements": "O O O Si O Si Si Si O O O O O O Si O Si Si O O O O O O Si O Si O O Si Si Si O Si O O O Si Si O O O O O O O O Si O O O Si O Si O O O O O O Si O Si O Si O Si O Si O Si O O O O O O O Hf O O O O O O Hf Hf Hf O Hf O Hf O O Hf O O O O O O O O O O Hf O O Hf O O O O Hf O Hf Hf O O O O Hf O Hf O O Hf O O O Hf Hf O O Hf Hf Hf Hf O Hf Hf O O Hf O O O O O O O Ta O O O O O O O O Ta O O O O O O Ta Ta O O Ta Ta O O Ta Ta Ta O O O Ta Ta O Ta O", "tags": "101000111111111001111000110001010101111100111011101011100000001001110000112112112122122211111222121211211222112211112222212112211111212222212221111111111111111111111111111111111111111111", "positions_angstrom": [[5.563, 7.61, 11.106], [4.009, 0.845, 5.604], [1.571, 2.016, 11.948], [4.506, 9.771, 5.719], [3.148, 3.468, 6.071], [2.521, 4.906, 6.667], [3.321, 4.93, 9.62], [9.453, 2.915, 9.087], [1.972, 0.738, 14.386], [10.022, 6.122, 10.646], [8.816, 2.75, 13.319], [1.871, 7.921, 14.684], [2.272, 5.943, 10.289], [8.193, 7.324, 12.233], [5.219, 2.33, 12.212], [4.399, 2.02, 7.964], [7.486, 9.611, 5.91], [4.374, 1.08, 9.395], [6.79, 2.321, 11.976], [2.751, 0.905, 9.789], [5.956, 8.937, 13.295], [7.993, 0.663, 5.769], [10.472, 0.589, 6.153], [8.596, 8.468, 5.496], [5.139, 7.731, 12.625], [7.448, 6.152, 9.977], [9.773, 7.464, 6.052], [3.448, 8.718, 5.007], [9.188, 4.302, 8.181], [1.038, 1.727, 13.462], [3.411, 1.947, 6.666], [8.636, 6.998, 10.701], [0.634, 7.739, 5.162], [1.864, 2.185, 10.332], [2.069, 1.305, 7.324], [10.229, 0.725, 13.363], [5.652, 6.445, 13.459], [2.447, 7.031, 13.441], [1.013, 6.762, 10.828], [8.729, 3.09, 10.518], [2.666, 6.396, 5.959], [0.243, 10.16, 8.549], [8.95, 8.393, 9.868], [2.79, 3.493, 10.081], [1.205, 6.92, 12.422], [9.349, 5.873, 5.979], [5.392, 10.244, 9.378], [8.847, 1.272, 13.989], [1.011, 8.129, 9.954], [8.902, 1.745, 8.047], [4.769, 1.953, 10.713], [9.834, 4.478, 6.692], [4.858, 5.268, 10.075], [8.047, 3.285, 11.976], [0.485, 2.497, 9.508], [1.863, 9.152, 6.848], [10.144, 7.732, 7.628], [6.03, 9.548, 5.137], [9.42, 3.087, 5.887], [0.948, 4.583, 6.841], [9.185, 1.55, 6.447], [3.348, 5.159, 8.025], [5.878, 6.52, 9.971], [7.209, 9.273, 7.473], [2.166, 7.961, 5.733], [4.866, 1.16, 13.323], [10.314, 8.642, 8.98], [7.687, 4.801, 12.299], [1.078, 0.036, 7.209], [4.611, 9.432, 7.316], [5.838, 8.989, 8.271], [5.655, 7.423, 8.659], [0.501, 2.594, 20.434], [1.223, 8.673, 20.198], [1.688, 4.284, 25.94], [2.984, 2.064, 20.051], [9.059, 9.545, 20.539], [4.126, 0.774, 25.99], [9.537, 0.989, 20.151], [0.587, 5.927, 20.437], [1.723, 2.537, 23.984], [6.803, 2.781, 17.38], [1.686, 0.783, 25.937], [6.939, 7.778, 25.941], [3.38, 6.098, 19.951], [5.564, 4.278, 24.467], [0.316, 4.28, 24.465], [8.232, 6.027, 25.565], [0.594, 4.242, 22.38], [7.162, 2.623, 21.849], [6.302, 9.839, 20.178], [1.996, 6.002, 21.82], [8.468, 2.819, 20.186], [4.129, 4.276, 25.991], [5.564, 0.776, 24.468], [9.377, 0.779, 25.993], [0.661, 0.644, 22.152], [1.725, 9.528, 23.983], [8.955, 1.202, 15.629], [9.38, 4.278, 25.99], [8.373, 7.77, 22.14], [0.597, 7.761, 22.368], [9.696, 2.531, 24.175], [7.689, 8.572, 17.53], [8.347, 4.315, 22.25], [8.23, 9.526, 25.566], [9.7, 9.532, 24.177], [4.447, 2.526, 24.177], [7.43, 9.602, 21.887], [2.159, 7.296, 17.877], [6.974, 6.029, 23.981], [9.698, 6.029, 24.171], [3.083, 4.208, 21.802], [4.642, 4.43, 20.535], [5.85, 7.897, 22.16], [9.756, 4.338, 20.818], [8.229, 2.528, 25.568], [4.449, 9.525, 24.175], [6.975, 9.523, 23.984], [6.939, 4.28, 25.937], [1.688, 7.777, 25.934], [4.642, 0.787, 20.654], [1.725, 6.025, 23.978], [9.858, 7.649, 20.666], [1.806, 4.169, 18.64], [4.449, 6.026, 24.174], [0.313, 0.782, 24.467], [5.887, 0.77, 22.311], [3.61, 9.563, 20.403], [5.806, 4.363, 22.311], [2.095, 9.491, 21.896], [1.913, 2.374, 21.912], [9.38, 7.776, 25.987], [8.374, 0.963, 21.903], [0.316, 7.778, 24.462], [5.567, 7.776, 24.468], [2.98, 6.026, 25.563], [2.979, 2.528, 25.566], [4.129, 7.776, 25.991], [7.213, 6.088, 21.877], [2.98, 9.525, 25.565], [6.972, 2.527, 23.984], [6.936, 0.777, 25.937], [4.604, 7.753, 20.466], [6.165, 0.018, 16.278], [3.211, 0.794, 22.196], [6.705, 4.948, 14.886], [3.176, 7.663, 22.018], [8.61, 5.996, 20.34], [3.558, 7.963, 12.71], [4.727, 3.131, 15.642], [2.822, 5.558, 17.642], [0.816, 0.347, 18.957], [8.195, 7.59, 15.001], [4.167, 5.673, 16.306], [2.522, 9.845, 17.189], [7.502, 0.431, 13.796], [4.412, 4.11, 18.416], [9.126, 3.736, 16.237], [8.221, 0.656, 18.471], [1.169, 8.971, 18.314], [5.098, 0.894, 18.467], [2.919, 2.046, 17.313], [9.6, 5.493, 14.018], [5.651, 2.634, 20.447], [5.869, 6.04, 20.347], [9.91, 6.219, 16.522], [4.884, 2.576, 17.428], [10.488, 4.58, 15.382], [4.749, 3.692, 12.97], [4.044, 9.608, 14.993], [6.311, 9.729, 18.126], [8.561, 2.093, 17.213], [10.232, 2.395, 18.062], [3.131, 5.647, 13.88], [5.762, 10.409, 14.394], [2.261, 9.652, 15.362], [7.797, 6.129, 13.718], [0.778, 3.086, 14.349], [0.217, 9.143, 16.378], [5.111, 8.392, 18.45], [9.235, 7.91, 16.571], [4.817, 4.817, 14.578], [1.645, 4.987, 16.272], [1.64, 2.292, 18.629], [10.003, 8.008, 18.513]]}, "structure_after_r2SCAN": {"cell_angstrom": [10.5, 10.5, 31.0], "elements": "O O O Si O Si Si Si O O O O O O Si O Si Si O O O O O O Si O Si O O Si Si Si O Si O O O Si Si O O O O O O O O Si O O O Si O Si O O O O O O Si O Si O Si O Si O Si O Si O O O O O O O Hf O O O O O O Hf Hf Hf O Hf O Hf O O Hf O O O O O O O O O O Hf O O Hf O O O O Hf O Hf Hf O O O O Hf O Hf O O Hf O O O Hf Hf O O Hf Hf Hf Hf O Hf Hf O O Hf O O O O O O O Ta O O O O O O O O Ta O O O O O O Ta Ta O O Ta Ta O O Ta Ta Ta O O O Ta Ta O Ta O", "tags": "101000111111111001111000110001010101111100111011101011100000001001110000112112112122122211111222121211211222112211112222212112211111212222212221111111111111111111111111111111111111111111", "positions_angstrom": [[5.796, 7.409, 11.091], [4.009, 0.845, 5.604], [1.655, 2.067, 11.897], [4.506, 9.771, 5.719], [3.148, 3.468, 6.071], [2.521, 4.906, 6.667], [3.463, 4.92, 9.602], [9.528, 2.909, 9.044], [2.337, 0.793, 14.249], [10.219, 6.1, 10.58], [9.064, 2.76, 13.216], [2.146, 7.957, 14.583], [2.527, 5.994, 10.342], [8.403, 7.29, 12.167], [5.396, 2.383, 12.146], [4.399, 2.02, 7.964], [7.486, 9.611, 5.91], [4.435, 1.091, 9.387], [6.966, 2.338, 11.934], [2.829, 0.914, 9.801], [6.213, 9.052, 12.992], [7.993, 0.663, 5.769], [10.472, 0.589, 6.153], [8.596, 8.468, 5.496], [5.39, 7.745, 12.57], [7.634, 6.132, 9.831], [9.773, 7.464, 6.052], [3.448, 8.718, 5.007], [9.188, 4.302, 8.181], [1.281, 1.743, 13.439], [3.411, 1.947, 6.666], [8.803, 6.943, 10.636], [0.634, 7.739, 5.162], [1.938, 2.211, 10.286], [2.069, 1.305, 7.324], [10.496, 0.713, 13.452], [5.914, 6.576, 13.562], [2.691, 7.06, 13.334], [1.198, 6.773, 10.78], [8.872, 3.076, 10.486], [2.666, 6.396, 5.959], [0.243, 10.16, 8.549], [9.076, 8.383, 9.888], [2.874, 3.51, 10.065], [1.393, 6.972, 12.374], [9.349, 5.873, 5.979], [5.425, 10.24, 9.374], [9.091, 1.321, 13.947], [1.156, 8.109, 9.858], [8.902, 1.745, 8.047], [4.9, 1.986, 10.668], [9.834, 4.478, 6.692], [5.05, 5.154, 9.931], [8.221, 3.304, 11.933], [0.58, 2.504, 9.418], [1.863, 9.152, 6.848], [10.144, 7.732, 7.628], [6.03, 9.548, 5.137], [9.42, 3.087, 5.887], [0.948, 4.583, 6.841], [9.185, 1.55, 6.447], [3.348, 5.159, 8.025], [6.048, 6.43, 9.867], [7.209, 9.273, 7.473], [2.166, 7.961, 5.733], [5.076, 1.226, 13.274], [10.396, 8.629, 8.967], [7.878, 4.826, 12.225], [1.078, 0.036, 7.209], [4.611, 9.432, 7.316], [5.838, 8.989, 8.271], [5.655, 7.423, 8.659], [0.964, 2.532, 20.292], [1.757, 8.578, 20.017], [2.271, 4.257, 25.731], [3.471, 2.014, 19.873], [9.566, 9.519, 20.338], [4.71, 0.748, 25.781], [10.026, 0.951, 19.894], [1.106, 5.911, 20.224], [2.306, 2.51, 23.774], [7.137, 2.834, 17.28], [2.27, 0.757, 25.727], [7.523, 7.751, 25.732], [3.886, 6.073, 19.686], [6.148, 4.251, 24.258], [0.899, 4.253, 24.255], [8.816, 6.0, 25.355], [1.145, 4.232, 22.158], [7.697, 2.614, 21.615], [6.741, 9.717, 20.002], [2.522, 5.991, 21.607], [8.956, 2.852, 19.841], [4.713, 4.25, 25.782], [6.147, 0.749, 24.259], [9.96, 0.752, 25.783], [1.223, 0.601, 21.995], [2.308, 9.501, 23.773], [9.132, 1.416, 15.582], [9.963, 4.252, 25.781], [8.92, 7.745, 21.95], [1.148, 7.728, 22.166], [10.279, 2.504, 23.965], [8.126, 8.601, 17.36], [8.905, 4.272, 22.009], [8.814, 9.499, 25.357], [10.284, 9.505, 23.968], [5.031, 2.499, 23.968], [7.957, 9.574, 21.675], [2.577, 7.284, 17.709], [7.558, 6.002, 23.772], [10.282, 6.002, 23.962], [3.623, 4.194, 21.577], [5.174, 4.419, 20.333], [6.411, 7.876, 21.97], [10.298, 4.318, 20.58], [8.813, 2.502, 25.358], [5.032, 9.498, 23.965], [7.559, 9.496, 23.774], [7.522, 4.254, 25.728], [2.272, 7.75, 25.725], [5.148, 0.76, 20.487], [2.308, 5.998, 23.769], [10.37, 7.625, 20.468], [2.213, 4.108, 18.533], [5.033, 5.999, 23.965], [0.896, 0.755, 24.258], [6.454, 0.738, 22.104], [4.1, 9.552, 20.216], [6.368, 4.351, 22.097], [2.616, 9.472, 21.695], [2.441, 2.35, 21.716], [9.964, 7.75, 25.778], [8.911, 0.979, 21.638], [0.899, 7.751, 24.253], [6.151, 7.749, 24.258], [3.563, 5.999, 25.354], [3.562, 2.501, 25.356], [4.712, 7.749, 25.782], [7.753, 6.069, 21.664], [3.564, 9.498, 25.356], [7.556, 2.5, 23.775], [7.519, 0.75, 25.728], [5.149, 7.772, 20.267], [6.437, 0.011, 16.117], [3.76, 0.785, 22.028], [7.01, 4.927, 14.795], [3.734, 7.622, 21.792], [9.127, 5.982, 20.125], [3.802, 7.972, 12.586], [5.074, 3.15, 15.501], [3.246, 5.544, 17.587], [1.36, 0.283, 18.912], [8.588, 7.645, 14.873], [4.553, 5.682, 16.23], [2.97, 9.825, 17.026], [7.8, 0.427, 13.704], [4.811, 4.045, 18.26], [9.613, 3.91, 16.48], [8.564, 0.648, 18.339], [1.65, 8.955, 18.161], [5.525, 0.86, 18.336], [3.316, 1.969, 17.108], [9.842, 5.412, 13.984], [6.15, 2.612, 20.266], [6.379, 6.035, 20.151], [10.443, 6.382, 16.296], [5.246, 2.528, 17.253], [10.87, 4.631, 15.372], [4.964, 3.774, 12.863], [4.374, 9.534, 14.801], [6.714, 9.719, 17.926], [8.91, 2.211, 17.23], [10.719, 2.156, 17.922], [3.383, 5.69, 13.809], [6.029, 10.428, 14.217], [2.594, 9.683, 15.211], [8.103, 6.126, 13.682], [1.03, 3.086, 14.342], [0.627, 9.307, 16.21], [5.541, 8.354, 18.229], [9.681, 8.03, 16.382], [5.105, 4.874, 14.488], [2.054, 4.96, 16.204], [2.101, 2.233, 18.478], [10.457, 8.049, 18.324]]}, "run_times": ["melt and quench of 2 cells with the learned potential PET-MAD, 64 runs (186 atoms): 2,757 to 5,511 s each on 4 vCPUs (AMD EPYC, Intel Xeon).", "r²SCAN relaxation, 128 runs (186 atoms): 140 to 1,916 s each on 16 vCPUs (AMD EPYC, Intel Xeon).", "HSE06 single point, 4 runs (186 atoms): 699 to 1,373 s each on 16 vCPUs (AMD EPYC, Intel Xeon)."]}